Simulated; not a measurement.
{"formula": "SrGaGeH", "space_group": "P3m1", "property": "relaxed structure and formation energy", "method": {"name": "r²SCAN", "program": "dft", "known_error": "On compounds other than oxides and halides in our tests, it missed measured formation enthalpies by 0.06 eV per atom and volumes by 1.6% on average. Its competing phases and elements may have used any of our builds. Put on one zero, their energies agreed within 0.13 meV per atom in nine of ten, but about one magnetic run in fifty ended in another state."}, "notes": ["A learned potential took the relaxation's first steps, and DFT finished it. No distortion of lower symmetry was looked for, except any that an order of spins or orbitals brings, so the crystal may be unstable against one.", "The hull is built from a list of measured and predicted phases of these elements, in the same method. Most of those were relaxed by a learned potential and then loosely by DFT, which in a few left the potential's cell as it was.", "The formation energy leaves out zero-point energy, which matters with so much hydrogen.", "Our list of phases has no other structure of this formula, so none was compared."], "values": {"formation_energy_eV_per_atom": -0.588, "energy_above_hull_meV_per_atom": 0, "cohesive_energy_eV_per_atom": 3.3, "band_gap_eV": 0.85, "gap_is_direct": false, "least_direct_gap_eV": 0.97, "density_g_per_cm3": 5.0, "volume_Å3_per_atom": 19.18, "magnetic_order": "none", "dimensions_of_bonding": 3, "is_polar": true, "nearest_neighbours_Å": {"Ga–H": 1.73, "Sr–H": 2.48, "Ga–Ge": 2.5}, "neighbours": {"Sr": "3 H at 2.48 Å, 3 Ge at 3.27 Å and 3 Ga at 3.29 Å [3 more Ge at 3.71 Å]", "Ga": "1 H at 1.73 Å, 3 Ge at 2.50 Å and 3 Sr at 3.29 Å", "Ge": "3 Ga at 2.50 Å and 3 Sr at 3.27 Å [3 more Sr at 3.71 Å]", "H": "1 Ga at 1.73 Å and 3 Sr at 2.48 Å"}, "lowest_mixture_of_other_formulas": [{"formula": "SrGa2H2", "space_group": "P-3m1", "share_of_atoms": 0.625, "formation_energy_eV_per_atom": -0.515, "structure_is_from": "the Materials Project"}, {"formula": "SrGe2", "space_group": "P-3m1", "share_of_atoms": 0.375, "formation_energy_eV_per_atom": -0.572, "structure_is_from": "the Materials Project"}], "energy_above_that_mixture_meV_per_atom": -51}, "structure": {"cell": {"a": 4.212, "c": 4.993}, "sites": [["Sr", "1a", 0, 0, 0], ["Ga", "1b", "1/3", "2/3", 0.4447], ["Ge", "1c", "2/3", "1/3", 0.562], ["H", "1b", "1/3", "2/3", 0.0981]], "relaxed_in": "r²SCAN", "before_relaxation": {"source": "a calculated one from the Materials Project", "space_group": "P3m1", "cell": {"a": 4.214, "c": 4.987}, "sites": [["Sr", "1a", 0, 0, 0], ["Ga", "1b", "1/3", "2/3", 0.4436], ["Ge", "1c", "2/3", "1/3", 0.5601], ["H", "1b", "1/3", "2/3", 0.0956]]}}, "notes_on_the_results": {"notes": ["Through its 3 H, Sr shares corners with 6 Sr (Sr–H–Sr 116°). That count leaves out Ga and Ge.", "The formation energy is relative to fcc Sr (ferromagnetic in r²SCAN, unlike the real metal; the moments lower that metal by about 8 meV per Sr atom), α-Ga, diamond Ge and H₂ molecules.", "The relaxed crystal is itself among the listed phases, one from the Materials Project, and the Materials Project or the COD lists a sample in its space group.", "No moments survive from a start with parallel spins.", "The band gap is indirect, from A to M. The least direct gap lies at A.", "At its size, the gap in r²SCAN is typically 20 to 40% too narrow, by our tests, and can be under half the real one."]}, "run_times": {"relaxation_and_ground_state": ["r²SCAN single point, 2 runs (4 atoms): 5 s (486 k-points) and 7 s (144 k-points, spin-polarised) on 4 vCPUs (Intel Xeon 6975P-C).", "r²SCAN relaxation (4 atoms, 288 k-points, 5 steps): 6 s on 4 vCPUs (Intel Xeon 6975P-C).", "r²SCAN single point with band energies, 2 runs (4 atoms, 448 k-points): 7 s (bands at 28 k-points) and 14 s (bands at 196 k-points) on 4 vCPUs (Intel Xeon 6975P-C).", "Together these used 2.6 vCPU-minutes."]}}